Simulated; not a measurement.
{"formula": "CaFe2(PO4)2", "space_group": "C2/c", "property": "Bader charges", "method": {"name": "r²SCAN+U (U = 2.5 eV on Fe), with Bader's analysis of the density", "program": "our DFT code", "known_error": "In our tests on over 100 crystals, our DFT code's and VASP's mean charges of an element differed by 0.01 e in the median, and by about 0.3 e at most, in perchlorates, where our DFT code's match a calculation with all the electrons."}, "notes": ["A Bader charge is not an oxidation state: in a salt it's usually smaller, and in an alloy it also counts how the atoms share the space.", "Our own script averages the atoms' charges, and gives any maximum of the density on a bond between two like atoms of a non-metal or metalloid to those atoms.", "The remaining notes are on the crystal's structure and ground state.", "In our tests on oxides, the gap in r²SCAN with a U missed measured ones by 0.5 eV on average, and was about as often too wide as too narrow.", "r²SCAN+U can choose the wrong magnetic order, or give one to a crystal that really has none."], "caution": "The crystal's structure or ground state is in some doubt; see the notes after the results.", "structure": {"cell": {"a": 16.651, "b": 5.058, "c": 17.247, "beta": 118.05}, "sites": [["Ca", "8f", 0.1617, 0.1595, 0.1479], ["Fe", "4c", 0.25, 0.25, 0], ["Fe", "4e", 0, 0.0986, 0.25], ["Fe", "8f", 0.0914, 0.2048, 0.4588], ["P", "8f", 0.0164, 0.2945, 0.6102], ["P", "8f", 0.2162, 0.2239, 0.3685], ["O", "8f", 0.0292, 0.4034, 0.1246], ["O", "8f", 0.0573, 0.1414, 0.6973], ["O", "8f", 0.0855, 0.2288, 0.9479], ["O", "8f", 0.0714, 0.2012, 0.5638], ["O", "8f", 0.1169, 0.2419, 0.3535], ["O", "8f", 0.2247, 0.3131, 0.2887], ["O", "8f", 0.2251, 0.0864, 0.5546], ["O", "8f", 0.2485, 0.4399, 0.1043]], "relaxed_in": "r²SCAN+U (U = 2.5 eV on Fe)", "starting_structure": "a calculated one from the Materials Project"}, "values": {"mean_charges_e": {"Ca": 1.67, "Fe": 1.52, "P": 3.87, "O": -1.56}, "mean_basin_volumes_Å3": {"Ca": 12.2, "Fe": 10.6, "P": 2.8, "O": 15.1}}, "ground_state": {"method": "r²SCAN+U", "program": "our DFT code", "energy_above_hull_meV_per_atom": 6, "magnetic_order": "ferrimagnetic", "kind_of_order_is_decided_in_this_method": false}, "notes_on_the_results": {"notes": ["The remaining notes are on the crystal's structure and ground state.", "The lowest calculated mixture of competing phases rests on the fitted energy of Fe, with which that metal's compounds are usually off by 0.1 eV for each of its atoms, and seldom by over 0.3. Alloys and other metal-rich compounds of Fe are left out in r²SCAN+U, and one of them might lower the mixture.", "The magnetic order is undecided, since the lowest states are too close to rank with confidence."]}, "run_times": {"this_property": ["Our DFT code, r²SCAN+U single point with Bader charges (52 atoms, 100 k-points, spin-polarised): 3.3 min on 16 vCPUs (AMD EPYC)."]}}